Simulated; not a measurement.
{"title": "HCl replacing OH on (*O)₂SiF(OH), on α-quartz SiO₂(0001) with 9.7 geminal silanols per nm²", "sort": "exchange of an end group", "process": "chemical etching, by neutral molecules or atoms in a vacuum, with no ions, light or solvent", "equation": "(*O)₂SiF(OH) + HCl(g) → (*O)₂SiClF + H₂O(g)", "notation": "A star marks an atom that is bound to the rest of the solid, a dot a dangling bond, and (g) one molecule or atom in the gas.", "surface": "α-quartz SiO₂(0001) with 9.7 geminal silanols per nm². On the reacting Si atom, F took the place of OH.", "molecules": ["HCl, hydrogen chloride"], "series": [{"series": "A molecule breaks one of a surface atom's bonds (the proton's relay: none; the surface: α-quartz SiO₂(0001) with 9.7 geminal silanols per nm²; the site: 1; the bond: to OH; the atom's end groups: F(OH); the atom's bonds to the solid: 2)", "what_changes": "the etchant", "here": "HCl"}, {"series": "A molecule breaks one of a surface atom's bonds (the etchant: HCl; the proton's relay: none; the surface: α-quartz SiO₂(0001) with 9.7 geminal silanols per nm²; the site: 1; the atom's bonds to the solid: 2; the kind of bond: an end group's)", "what_changes": "the atom's end groups", "here": "F(OH), bond to OH"}, {"series": "A molecule breaks one of a surface atom's bonds (the etchant: HCl; the proton's relay: none; the atom's end groups: F(OH); the atom's bonds to the solid: 2; the kind of bond: an end group's)", "what_changes": "the surface and its site", "here": "α-quartz SiO₂(0001) with 9.7 geminal silanols per nm²; site 1; (*O)₂SiF(OH); bond to OH"}], "method": {"slab": "The slab was cut from the bulk crystal, with five planes of Si. Its lowest layers are held at the bulk's places, and their cut bonds are capped with OH. Its top was annealed with the learned potential PET-MAD-S 1.6, and r²SCAN+rVV10 then chose among several forms. For this record DFT relaxed all but the 56 held atoms of the slab's 146 (Si₃₅H₂₇O₈₃F), in a periodic cell of 12.88 by 12.88 Å at 120° (1.44 nm²) that is 25 Å high. The cell's sides and the held atoms' places were set beforehand, with our DFT code, another plane-wave PAW code.", "dft": "Plane-wave PAW DFT in VASP 6.6.1, with a cutoff of 500 eV, the Γ point alone, Gaussian smearing of 0.01 eV and a dipole correction. Each gas is one molecule in a box, at the same cutoff. The PAW datasets are VASP's Cl_h, F_GW_new, H_GW, O_GW_new and Si, whose projectors are applied in real space on slabs. Structures were converged on r²SCAN+rVV10's own forces, to 0.03 eV/Å unless a doubt says otherwise, by our optimiser, in which a learned potential only chooses the next point. Each energy is then a single point from a fresh start, with its total moment held at a whole number. Where a closed shell on a slab had orbitals that polarise easily, or a narrow gap, a start with opposed moments was tried too, and a triplet if that won, if the gap was narrow or, in r²SCAN+rVV10, if one atom had filled and empty levels close together. A molecule with a small gap was tried at other total moments. Other methods began from r²SCAN+rVV10's moments, and on a slab kept an open shell's total. The lowest state is given, and that search can miss a lower one. The values in HSE06-D3(BJ), rev-vdW-DF2 and RPBE are such single points on r²SCAN+rVV10's structures, and not those methods' own minima or saddles. RPBE has no dispersion term, so can put a state that dispersion binds, as it does a large adsorbed molecule, far too high. Short launches in RPBE start each run, seed its spins, and print the charges of r²SCAN+rVV10's orbitals, which they then hold still. Their energies and forces, of which VASP can warn, aren't used. HSE06's exact exchange is on VASP's coarser grid (PRECFOCK = Fast), which by an estimate puts about 1% of such cases off by 0.02 to 0.05 eV, or over 10% of a small value.", "search": "Paths were searched with the potential PET-MAD (PET-MAD-S 1.6, learned from r²SCAN without spin), with D3(BJ) added. From 1 choice of reacting atoms it relaxed 152 poses with the bonds half made, tried to climb from 2 of them to saddles, and drove the bonds from 16 other starts, and found 16 paths, repeats included. 3 of the lowest paths were then tried in DFT. The record gives one that runs downhill from the gas if there is one, and otherwise the lowest, preferring those without side reactions. Each saddle has a negative curvature in DFT, and was followed down on both sides. A lower path, or another reaction altogether, may exist. Any barrier between the gas and the path's start wasn't searched for in DFT. Beside those counts, a second search from 21 new starts, with another learned potential, offered DFT one further path. The lowest product was also sought by a second search, from new starts.", "clusters": "A value “on a cluster” is the slab's in HSE06-D3(BJ), plus the named method's less HSE06-D3(BJ)'s on H4ClFO3Si, which is cut from each structure around the reacting atoms, with H on its 2 cut bonds. A gas is its own cluster. Those runs are PySCF's, all-electron and scalar-relativistic (X2C), with density fitting and no counterpoise correction. The functionals are in x2c-TZVPPall with added diffuse functions, and the VV10 and rVV10 terms are evaluated on densities that were converged without them. CCSD(T) is on restricted Hartree–Fock orbitals in x2c-TZVPPall, with a frozen core, and without the empty natural orbitals that MP2 and HSE06 hardly fill. MP2 adds those orbitals and the step to x2c-QZVPPall with diffuse functions, without extrapolating. Whatever the cluster leaves out, such as most of a molecule's binding by dispersion, stays the hybrid's. As a test of the cut, the change from r²SCAN+rVV10 to HSE06-D3(BJ) in the barrier differs by 0.02 eV between cluster and slab, or 2% of that value. In six steps of deposition, ωB97M-V's values on a cluster lay a mean 0.07 eV (6%) from its values on the whole slab in our DFT code, mostly binding more, and 0.19 eV (25%) for one adsorption.", "zero_point_terms": "They are harmonic, from the vibrations of 8 atoms at and around the reacting bonds, with all the others held. DFT's are from central differences of 0.03 Å, which soften the turning of an X–H, so that a free H₂'s or HF's reads up to about 200i cm⁻¹. "}, "known_errors": ["Where 17 saddles from the same search were set against experiments, mostly for small molecules on silicon and metals, r²SCAN+rVV10's energy from the gas was off by 0.38 eV on average (70% of their mean size), and too low in 16. Against seven measured activation energies of eliminations from silanes, halodisilanes and germanes in the gas, r²SCAN+rVV10 with zero-point terms was off by 0.18 eV on average (8%), and missed our mark on the changes between like reactions (0.28 eV off, or about 100% of their mean size). On those molecules ωB97M-V (7%) and CCSD(T) (5%) met our marks. The highest step of one atom's removal didn't predict the measured activation energies of eight whole etches of Si and SiO₂, and missed our mark. Three of those, all by halogens or their atoms, had a stage for which no path to a stable product was found, and the other five were off by 0.8 eV on average (about 80%). These checks, and any counts of repeated searches, are from calculations in our DFT code, another code. The quickest 26 of 28 steps that were searched afresh in both codes had the same sort of outcome, though in one a search found only a part of the path. Their r²SCAN+rVV10 barriers and other energies differed by a mean 0.018 eV (under 2%), and by at most 0.05 eV but for two reaction energies (0.13 and 0.28 eV), whose searches probably found different products. The other 2 weren't compared.", "In a random 44 steps with a whole barrier, a harder search from another seed moved that by a mean 0.04 eV (3%), and lowered no highest saddle by over 0.05 eV, but in two it found only a barrier 0.3 or 0.5 eV (5 or 48%) higher. Of eight with a partial or stray path, it lowered one by 1.05 eV (75% of those barriers' mean). Of 11 with no barrier, it gave a saddle in one. ", "Energies are electronic ones, extrapolated to no smearing, with no zero-point, thermal or entropy terms and no spin–orbit coupling. They hold for this slab and coverage, and the slab's size wasn't varied for this case."], "reacting_bonds": {"mechanism_searched": "The reacting Si atom gains Cl, and the O atom from which it parts gains H.", "site_and_mechanism": "directly", "bonds_to_form": ["Si85–Cl147", "O138–H148"], "bonds_to_break": ["Cl147–H148", "Si85–O138"]}, "outcome": "Two saddles were found on the path.", "values": [{"quantity": "barrier", "definition": "The energy of saddle 1 less that of the path's start. It's the path's largest rise from a minimum to a later saddle. Each method takes its own largest such value, among the sound states that it calculated, so in rev-vdW-DF2 and RPBE it's from the path's start to saddle 2.", "eV": {"r²SCAN+rVV10": 1.1, "CCSD(T) on a cluster": 1.26, "HSE06-D3(BJ)": 1.15, "rev-vdW-DF2": 1.16, "RPBE": 1.51, "ωB97M-V on a cluster": 1.13}, "agreement": "The slab's 3 methods with dispersion span 0.06 eV, or 5% of r²SCAN+rVV10's value.", "zero_point_term_to_add_eV": {"r²SCAN+rVV10": 0.08}}, {"quantity": "saddle's energy from the gas", "definition": "The energy of saddle 1 less that of the reactants apart. It's negative where the saddle lies below the gas's level. Each method takes its own largest such value, among the sound states that it calculated, so in rev-vdW-DF2 and RPBE it's from the reactants apart to saddle 2.", "eV": {"r²SCAN+rVV10": 0.8, "CCSD(T) on a cluster": 1.02, "HSE06-D3(BJ)": 0.85, "rev-vdW-DF2": 0.87, "RPBE": 1.49, "ωB97M-V on a cluster": 0.88}, "agreement": "The slab's 3 methods with dispersion agree on the sign, and span 0.07 eV, or 9% of r²SCAN+rVV10's value. RPBE, without dispersion, has the same sign as r²SCAN+rVV10.", "zero_point_term_to_add_eV": {"r²SCAN+rVV10": 0.13}}, {"quantity": "reverse barrier", "definition": "The energy of saddle 1 less that of the path's end. It's the largest such rise on the way back from the path's end. Each method takes its own largest such value, among the sound states that it calculated, so in rev-vdW-DF2 and RPBE it's from the path's end to saddle 2.", "eV": {"r²SCAN+rVV10": 0.69, "CCSD(T) on a cluster": 0.83, "HSE06-D3(BJ)": 0.73, "rev-vdW-DF2": 0.7, "RPBE": 0.98, "ωB97M-V on a cluster": 0.71}, "agreement": "The slab's 3 methods with dispersion span 0.04 eV, or 6% of r²SCAN+rVV10's value.", "zero_point_term_to_add_eV": {"r²SCAN+rVV10": 0.03}}, {"quantity": "largest rise", "definition": "Each method's own largest rise from one state to a later one, between the reactants and the products, among the states that it calculated. In r²SCAN+rVV10 it's from the path's start to saddle 1.", "eV": {"r²SCAN+rVV10": 1.1, "CCSD(T) on a cluster": 1.26, "HSE06-D3(BJ)": 1.15, "rev-vdW-DF2": 1.16, "RPBE": 1.51, "ωB97M-V on a cluster": 1.13}, "agreement": "The slab's 3 methods with dispersion span 0.06 eV, or 5% of r²SCAN+rVV10's value.", "zero_point_term_to_add_eV": {"r²SCAN+rVV10": 0.08}}, {"quantity": "adsorption energy", "definition": "The energy of the path's start less that of the reactants apart. It's negative where the gas binds, before it reacts. Only places near the reacting sites were searched.", "eV": {"r²SCAN+rVV10": -0.3, "CCSD(T) on a cluster": -0.24, "HSE06-D3(BJ)": -0.31, "rev-vdW-DF2": -0.29, "RPBE": -0.02, "ωB97M-V on a cluster": -0.25}, "agreement": "The slab's 3 methods with dispersion agree on the sign, and span 0.02 eV, or 7% of r²SCAN+rVV10's value.", "zero_point_term_to_add_eV": {"r²SCAN+rVV10": 0.05}}, {"quantity": "reaction energy", "definition": "The energy of the products apart less that of the reactants apart. It's negative where the step releases energy. The surface after was relaxed from this path's end, and may not be in its lowest form.", "eV": {"r²SCAN+rVV10": 0.66, "CCSD(T) on a cluster": 0.66, "HSE06-D3(BJ)": 0.58, "rev-vdW-DF2": 0.63, "RPBE": 0.67, "ωB97M-V on a cluster": 0.63}, "agreement": "The slab's 3 methods with dispersion agree on the sign, and span 0.08 eV, or 12% of r²SCAN+rVV10's value. RPBE, without dispersion, has the same sign as r²SCAN+rVV10.", "zero_point_term_to_add_eV": {"r²SCAN+rVV10": 0.04}}, {"quantity": "reaction energy before anything leaves", "definition": "The energy of the path's end less that of the reactants apart.", "eV": {"r²SCAN+rVV10": 0.11, "CCSD(T) on a cluster": 0.19, "HSE06-D3(BJ)": 0.11, "rev-vdW-DF2": 0.17, "RPBE": 0.52, "ωB97M-V on a cluster": 0.16}, "agreement": "The slab's 3 methods with dispersion agree on the sign, and span 0.06 eV, or 55% of r²SCAN+rVV10's value. RPBE, without dispersion, has the same sign as r²SCAN+rVV10.", "zero_point_term_to_add_eV": {"r²SCAN+rVV10": 0.1}}, {"quantity": "desorption energy of what leaves", "definition": "The energy of the products apart less that of the path's end. It includes the surface's relaxation afterwards, and no barrier to it was searched for.", "eV": {"r²SCAN+rVV10": 0.55, "CCSD(T) on a cluster": 0.47, "HSE06-D3(BJ)": 0.47, "rev-vdW-DF2": 0.46, "RPBE": 0.16, "ωB97M-V on a cluster": 0.47}, "agreement": "The slab's 3 methods with dispersion agree on the sign, and span 0.09 eV, or 16% of r²SCAN+rVV10's value. RPBE, without dispersion, has the same sign as r²SCAN+rVV10.", "zero_point_term_to_add_eV": {"r²SCAN+rVV10": -0.07}}], "rate_constants": {"about": "log₁₀ of rates in s⁻¹ over one saddle at one site, by harmonic transition-state theory. Each takes its method's energies, and r²SCAN+rVV10's quantum vibrations of the atoms that the zero-point terms cover, with those under 50 cm⁻¹ raised to that. The spread is that of the methods with dispersion. It isn't the whole error, since tunnelling, other paths, anharmonic motion and the other atoms' entropy are left out. None is given where a barrier is too low for the theory, or from a molecule that the method binds by under 3kT. They haven't been checked against measurements, and aren't rates of growth or etching.", "tables": [{"of": "From the gas over saddle 1. It's for a free site and an ideal gas at 1 Torr, and holds while adsorbed molecules mostly desorb again. None is given where they would mostly fill the site. In rev-vdW-DF2 another of the path's rises is larger, so there the step can be slower than this.", "rates": [{"celsius": 25, "log10_per_second": {"r²SCAN+rVV10": -13.6, "CCSD(T) on a cluster": -17.3, "HSE06-D3(BJ)": -14.4, "rev-vdW-DF2": -14.1, "RPBE": -24.9, "ωB97M-V on a cluster": -14.9}, "spread_in_decades": 3.7}, {"celsius": 250, "log10_per_second": {"r²SCAN+rVV10": -7.0, "CCSD(T) on a cluster": -9.1, "HSE06-D3(BJ)": -7.5, "rev-vdW-DF2": -7.3, "RPBE": -13.4, "ωB97M-V on a cluster": -7.7}, "spread_in_decades": 2.1}, {"celsius": 600, "log10_per_second": {"r²SCAN+rVV10": -3.4, "CCSD(T) on a cluster": -4.7, "HSE06-D3(BJ)": -3.7, "rev-vdW-DF2": -3.6, "RPBE": -7.3, "ωB97M-V on a cluster": -3.9}, "spread_in_decades": 1.3}]}, {"of": "From the path's start over saddle 1. The molecule can desorb instead, so this doesn't rank gases by how readily they react. In rev-vdW-DF2 another of the path's rises is larger, so there the step can be slower than this.", "rates": [{"celsius": 25, "log10_per_second": {"r²SCAN+rVV10": -8.3, "CCSD(T) on a cluster": -11.0, "HSE06-D3(BJ)": -9.2, "rev-vdW-DF2": -8.6, "RPBE": null, "ωB97M-V on a cluster": -8.8}, "spread_in_decades": 2.7}, {"celsius": 250, "log10_per_second": {"r²SCAN+rVV10": 0.2, "CCSD(T) on a cluster": -1.3, "HSE06-D3(BJ)": -0.3, "rev-vdW-DF2": 0.0, "RPBE": null, "ωB97M-V on a cluster": 0.0}, "spread_in_decades": 1.5}, {"celsius": 600, "log10_per_second": {"r²SCAN+rVV10": 4.7, "CCSD(T) on a cluster": null, "HSE06-D3(BJ)": 4.4, "rev-vdW-DF2": 4.6, "RPBE": null, "ωB97M-V on a cluster": null}}]}, {"of": "Backwards from the path's end over saddle 1. The molecule can desorb instead, so this doesn't rank gases by how readily they react. In rev-vdW-DF2 another of the path's rises is larger, so there the step can be slower than this.", "rates": [{"celsius": 25, "log10_per_second": {"r²SCAN+rVV10": -1.3, "CCSD(T) on a cluster": -3.7, "HSE06-D3(BJ)": -2.0, "rev-vdW-DF2": -0.7, "RPBE": -5.7, "ωB97M-V on a cluster": -1.7}, "spread_in_decades": 3.0}, {"celsius": 250, "log10_per_second": {"r²SCAN+rVV10": 3.5, "CCSD(T) on a cluster": 2.1, "HSE06-D3(BJ)": 3.1, "rev-vdW-DF2": 3.8, "RPBE": null, "ωB97M-V on a cluster": 3.3}, "spread_in_decades": 1.7}, {"celsius": 600, "log10_per_second": {"r²SCAN+rVV10": 6.0, "CCSD(T) on a cluster": 5.2, "HSE06-D3(BJ)": 5.7, "rev-vdW-DF2": 6.2, "RPBE": null, "ωB97M-V on a cluster": 5.8}, "spread_in_decades": 1.0}]}]}, "notes": ["A separate search over sites and conformers found no product of this equation alone that lies more than 0.05 eV below this path's."], "states": {"about": "All of these are r²SCAN+rVV10's, unless a key names another method. An atom's number is its place in the cell, and a bonded neighbour is any atom within about 1.3 times the sum of the covalent radii, which at a saddle can be a mere contact. Energies count from the surface before the step, with any arriving gas far away. An imaginary wavenumber is from DFT's curvature along a direction that the optimiser's model gave, so its size is roughly a lower limit. Stiff vibrations are the harmonic ones above 1300 cm⁻¹, of the atoms around the reacting bonds alone. A slab's gap and edges are those of the whole thin slab at its k-points, surface states and underside included, so they aren't the material's own. Where a molecule has no bound empty level, its LUMO is a state of its box. The dipole is the whole cell's, and is positive where its positive end is on top. Bader's charges are from VASP's smooth valence density, in basins that critic2 found, and in tests lay up to 0.23 e from those of our DFT code (about 6% of Si's, and 10% of H's). ", "in_order": [{"state": "the surface before the step", "is": "a minimum", "lengths_Å": {"Si85–O138": 1.61}, "stiff_vibrations_per_cm": [3322], "bonded_neighbours_Å": {"Si85": "F146 1.59, O138 1.61, O78 1.61, O77 1.61", "O138": "H145 0.99, Si85 1.61"}, "bader_charges_e": {"Si85": 3.25, "O138": -1.52}, "gap_eV": {"r²SCAN+rVV10": 6.26, "HSE06-D3(BJ)": 7.45}, "band_edges_from_the_vacuum_eV": {"r²SCAN+rVV10": {"highest_filled": -8.19, "lowest_empty": -1.93}, "HSE06-D3(BJ)": {"highest_filled": -9.12, "lowest_empty": -1.67}}, "dipole_e_Å": -0.08}, {"state": "the arriving gas", "is": "a molecule of HCl", "lengths_Å": {"Cl147–H148": 1.28}, "stiff_vibrations_per_cm": [2979], "bonded_neighbours_Å": {"Cl147": "H148 1.28", "H148": "Cl147 1.28"}, "bader_charges_e": {"Cl147": -0.3, "H148": 0.3}, "homo_lumo_gap_eV": {"r²SCAN+rVV10": 7.79, "HSE06-D3(BJ)": 8.3}}, {"state": "the path's start", "is": "a minimum", "energy_eV": -0.3, "lengths_Å": {"Si85–Cl147": 4.25, "O138–H148": 1.67, "Cl147–H148": 1.33, "Si85–O138": 1.61}, "stiff_vibrations_per_cm": [2334, 3161], "bonded_neighbours_Å": {"Si85": "F146 1.59, O77 1.61, O78 1.61, O138 1.61", "O138": "H145 0.99, Si85 1.61", "Cl147": "H148 1.33", "H148": "Cl147 1.33"}, "bader_charges_e": {"Si85": 3.26, "O138": -1.51, "Cl147": -0.44, "H148": 0.43, "sum over the atoms from the gas": -0.01}, "gap_eV": {"r²SCAN+rVV10": 6.27, "HSE06-D3(BJ)": 7.46}, "dipole_e_Å": -0.17}, {"state": "saddle 1", "is": "a saddle", "energy_eV": 0.8, "lengths_Å": {"Si85–Cl147": 2.2, "O138–H148": 0.97, "Cl147–H148": 2.21, "Si85–O138": 1.83}, "angles_deg": {"H148–Cl147–Si85": 64, "O138–Si85–Cl147": 81, "Cl147–H148–O138": 105, "Si85–O138–H148": 109}, "stiff_vibrations_per_cm": [1586, 2568, 3619], "bonded_neighbours_Å": {"Si85": "F146 1.63, O78 1.64, O77 1.65, O138 1.83, Cl147 2.20", "O138": "H148 0.97, H145 1.04, Si85 1.83", "Cl147": "Si85 2.20", "H148": "O138 0.97"}, "bader_charges_e": {"Si85": 3.21, "O138": -1.44, "Cl147": -0.74, "H148": 0.69}, "gap_eV": {"r²SCAN+rVV10": 6.21, "HSE06-D3(BJ)": 7.22}, "dipole_e_Å": -0.11}, {"state": "intermediate 1", "is": "a minimum", "energy_eV": 0.71, "lengths_Å": {"Si85–Cl147": 2.08, "O138–H148": 0.97, "Cl147–H148": 2.71, "Si85–O138": 1.94}}, {"state": "saddle 2", "is": "a saddle", "energy_eV": 0.79, "lengths_Å": {"Si85–Cl147": 2.07, "O138–H148": 0.97, "Cl147–H148": 2.35, "Si85–O138": 2.4}, "angles_deg": {"H148–Cl147–Si85": 76, "O138–Si85–Cl147": 77, "Cl147–H148–O138": 107, "Si85–O138–H148": 99}, "stiff_vibrations_per_cm": [1660, 3280, 3731], "bonded_neighbours_Å": {"Si85": "O77 1.60, O78 1.62, F146 1.60, Cl147 2.07", "O138": "H148 0.97, H145 0.99", "Cl147": "Si85 2.07", "H148": "O138 0.97"}, "bader_charges_e": {"Si85": 3.18, "O138": -1.33, "Cl147": -0.74, "H148": 0.66}, "gap_eV": {"r²SCAN+rVV10": 6.24, "HSE06-D3(BJ)": 7.42}, "dipole_e_Å": 0.11}, {"state": "the path's end", "is": "a minimum", "energy_eV": 0.11, "lengths_Å": {"Si85–Cl147": 2.0, "O138–H148": 0.96, "Cl147–H148": 4.01, "Si85–O138": 4.88}, "stiff_vibrations_per_cm": [1636, 3677, 3831], "bonded_neighbours_Å": {"Si85": "F146 1.59, O77 1.60, O78 1.60, Cl147 2.00", "O138": "H148 0.96, H145 0.97", "Cl147": "Si85 2.00", "H148": "O138 0.96"}, "bader_charges_e": {"Si85": 3.19, "O138": -1.3, "Cl147": -0.74, "H148": 0.65}, "gap_eV": {"r²SCAN+rVV10": 6.3, "HSE06-D3(BJ)": 7.47}, "dipole_e_Å": 0.19}, {"state": "the surface after the step", "is": "a minimum", "lengths_Å": {"Si85–Cl147": 2.02}, "bonded_neighbours_Å": {"Si85": "F146 1.59, O77 1.60, O78 1.60, Cl147 2.02", "Cl147": "Si85 2.02"}, "bader_charges_e": {"Si85": 3.19, "Cl147": -0.74}, "gap_eV": {"r²SCAN+rVV10": 6.24, "HSE06-D3(BJ)": 7.42}, "band_edges_from_the_vacuum_eV": {"r²SCAN+rVV10": {"highest_filled": -8.19, "lowest_empty": -1.94}, "HSE06-D3(BJ)": {"highest_filled": -9.12, "lowest_empty": -1.7}}, "dipole_e_Å": -0.1}, {"state": "the leaving gas", "is": "a molecule of H₂O", "lengths_Å": {"O138–H148": 0.96}, "stiff_vibrations_per_cm": [1630, 3780, 3885], "bonded_neighbours_Å": {"O138": "H145 0.96, H148 0.96", "H148": "O138 0.96"}, "bader_charges_e": {"O138": -1.22, "H148": 0.62}, "homo_lumo_gap_eV": {"r²SCAN+rVV10": 7.2, "HSE06-D3(BJ)": 7.95}}]}, "structures": {"about": "Positions in Å of the reacting groups and the atoms that hold them, with the vacuum along +z. The minima and saddles are r²SCAN+rVV10's. The slab is periodic in its plane, so two bonded atoms may be printed a cell apart.", "the path's start": "O77 -4.98 10.15 13.05; O78 -2.67 11.18 13.75; Si85 -3.97 10.39 14.28; O138 -3.49 9.07 15.07; H145 -3.88 8.15 15.03; F146 -4.69 11.33 15.34; Cl147 -1.89 8.65 17.55; H148 -2.66 8.89 16.50", "saddle 1": "O77 -4.80 9.99 13.11; O78 -2.59 11.14 13.75; Si85 -4.03 10.69 14.39; O138 -3.56 9.04 15.02; H145 -3.93 8.08 14.89; F146 -5.01 11.98 14.34; Cl147 -3.67 11.22 16.49; H148 -3.29 9.12 15.95", "saddle 2": "O77 -4.81 9.94 13.17; O78 -2.68 11.37 13.81; Si85 -4.19 10.96 14.23; O138 -2.98 9.08 15.11; H145 -3.38 8.18 15.00; F146 -5.02 12.28 13.89; Cl147 -4.65 11.01 16.25; H148 -3.11 9.25 16.06", "the path's end": "O77 -5.01 10.19 13.02; O78 -2.73 11.26 13.76; Si85 -4.07 10.55 14.27; O138 -1.25 7.43 16.75; H145 -2.12 7.03 16.62; F146 -4.87 11.53 15.24; Cl147 -3.58 8.98 15.42; H148 -0.80 6.86 17.39"}, "run_times": ["search for the step's paths with the learned potential PET-MAD and D3(BJ) (148 atoms): 5,335 s on 16 vCPUs (AMD EPYC).", "starts for a second search with the learned potential PET-MAD and D3(BJ) (148 atoms): 600 s on 8 vCPUs (AMD EPYC).", "searches for saddles and their ends with a learned potential, and not DFT (148 atoms): 51 s on one shared H100.", "single points on a second search's paths with the learned potential PET-MAD and D3(BJ) (148 atoms): 124 s on 4 vCPUs (AMD EPYC).", "search for the lowest product with the learned potential PET-MAD and D3(BJ) (148 atoms): 373 s on 16 vCPUs (AMD EPYC).", "first guesses at the step's saddles with the learned potential PET-MAD and D3(BJ) (148 atoms): 602 s on 16 vCPUs (AMD EPYC).", "relaxations with a learned potential, and not DFT (145 atoms): 19 s on one shared H100.", "checks of the proposed structures with the learned potential PET-MAD and D3(BJ) (148 atoms): 34 s on 8 vCPUs (AMD EPYC).", "single points of a molecule or a capped cluster in HSE06-D3(BJ), ωB97M-V, r²SCAN+rVV10, in a triple-zeta basis, in PySCF, 8 runs (2 to 10 atoms): 6 to 120 s each on 8 vCPUs (AMD EPYC, Intel Xeon).", "CCSD(T) of a molecule or a capped cluster in a triple-zeta basis, with MP2 in a quadruple-zeta one, in PySCF, 8 runs (2 to 10 atoms): 6 to 147 s each on 8 vCPUs (AMD EPYC, Intel Xeon)."]}